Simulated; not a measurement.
{"material": "amorphous SiO₂/largely crystalline HfO₂ with an oxide layer of 75% Sc and 25% Y", "family": "dipole layers between amorphous silica and largely crystalline hafnia", "design": {"dopant": "Y", "codopant": "Sc", "share": 75}, "added_cations_1e14_per_cm2": {"Sc": 5.44, "Y": 1.81}, "method": "Learned potentials made this structure. NEP89 quenched the two films, and PET-MAD relaxed them, and then, with every mass set to 25 u, melted the middle of the stack at 5000 K, held it at 3200 K for 4.5 ps, cooled it to 1400 K in 9 ps and then to 100 K, and relaxed it. r²SCAN at 500 eV (PAW, Γ point, dipole correction) then relaxed it for up to 12 steps, towards 0.12 eV/Å. Atoms tagged 0 stayed where the potentials put them, and those tagged 2 moved as one body. The undoped stacks' and crystalline oxides' values were calculated beforehand in the DFT code, with the same PAW files. A threshold shift is the vacuum step of a blank, which is the same stack with a layer of HfO₂, less this stack's.", "check_against_measurements": "This method missed its check: for six elements, differences between mean shifts were 0.32 V off, where 0.25 was allowed and predicting no change gives 0.44. That supports a large change's direction, and not its size. The other quantities are unchecked. Measured with Sc alone, in other stacks: −0.05 V for a whole film of its oxide, with fixed charge taken out (Adachi et al., ECS Transactions 11(4), 157, 2007). Measured with Y alone, in other stacks: −0.14 V for 0.1 nm of its oxide, and −0.22 V for 0.7 nm (Zheng et al., IEEE Transactions on Electron Devices, 2022).", "limits": "There is no silicon channel, gate metal or fixed charge, and the layer was put at the interface by hand. The potentials have no explicit long-range electrostatics. PET-MAD's energies favour large dipoles more than r²SCAN's do, so it probably exaggerates differences between layers. The slab's free faces can set its gap. The melt's height is fixed by an assumed volume for each oxide, which the added thickness mostly repeats.", "note": "This is one small glass. Its step scatters from glass to glass by 0.6 to 1.2 V, depending on the layer, so only the mean of many is a prediction. A state's shares are as the DFT code divides it among the atoms, and another division would give other shares.", "zero_of_the_shifts": "The blank only adds HfO₂ to HfO₂, which should shift nothing, yet its vacuum step lies 0.26 ± 0.05 V from that of the stack with no layer, for an unknown cause. So the zero of these shifts is unsure by about that much, and those from the blank were mostly more negative than the measured ones. This layer's mean shift is negative from the blank and positive from the stack with no layer, so the calculation doesn't show which way it moves a threshold.", "threshold_shift_of_all_cells_V": {"mean": -0.136, "standard_error": 0.066, "cells": 128, "mean_from_the_stack_with_no_layer": 0.129}, "r2SCAN": {"vacuum_step_hafnia_less_silica_eV": -2.101, "slab_gap_eV": 4.033, "highest_filled_state_shares": {"Si": 0.02, "O": 0.94, "Hf": 0.01, "Sc": 0.0, "Y": 0.02}, "lowest_empty_state_shares": {"Si": 0.0, "O": 0.39, "Hf": 0.61, "Sc": 0.0, "Y": 0.0}, "threshold_shift_V": 0.248, "largest_force_left_eV_per_angstrom": 0.086, "dopants": {"Sc": {"effective_coordination_number": 4.76, "oxygen_bond_angstrom": 2.096, "share_of_its_oxygens_on_Si": 0.56, "share_of_its_oxygens_on_Hf": 0.59}, "Y": {"effective_coordination_number": 4.65, "oxygen_bond_angstrom": 2.268, "share_of_its_oxygens_on_Si": 0.6, "share_of_its_oxygens_on_Hf": 0.5}}, "Si_O_Si_bridges": 38, "oxygens_on_one_Si": 20, "O_O_bonds": 0}, "structure_from_the_learned_potentials": {"cell_angstrom": [10.5, 10.5, 29.0], "elements": "Si Si Si O O O O O Si O O O O O O O O O Si O Si O O O Si O O O O O Si O Si O O Si Si O Si Si Si O O O Si O O O Si O O Si O Si Si O O O O O O O O Si O O O Si Si O Si Si Hf O O Hf Hf O Hf O O O O O O Hf O Hf O Hf Hf O O Hf Hf O O O O Hf O O Hf O O O O Hf Hf Hf O Hf O O O O O Hf O O O O O Hf O Hf Hf O Hf O O O Hf O Hf O O O O O Hf O O O O Sc Y Sc O O O O O O Sc Sc Sc Y Sc O O O O O", "tags": "10100011001001011011010010101011010110001111011001101101000110010101100012212221222112122222121212221112112111221111212111212122111122222121112111111111111111111111", "positions_angstrom": [[6.013, 9.369, 10.806], [5.356, 6.507, 6.004], [5.56, 1.503, 9.317], [4.18, 5.397, 5.843], [1.628, 4.806, 5.771], [1.114, 8.47, 7.938], [4.905, 9.788, 11.94], [1.821, 4.076, 14.52], [8.049, 5.33, 6.216], [6.78, 2.412, 8.668], [2.891, 3.137, 12.095], [6.089, 2.103, 6.152], [2.906, 4.525, 8.067], [4.621, 2.013, 10.573], [0.042, 10.028, 6.139], [4.567, 5.119, 10.127], [6.823, 7.962, 16.454], [6.75, 5.894, 5.41], [3.194, 5.506, 9.366], [6.274, 0.148, 9.857], [1.043, 8.726, 6.346], [5.494, 8.136, 9.903], [2.514, 9.02, 5.786], [9.442, 9.755, 8.472], [0.475, 1.971, 9.564], [4.476, 9.098, 7.69], [3.651, 8.125, 13.557], [7.927, 3.803, 6.724], [2.448, 0.52, 11.623], [8.487, 1.21, 6.921], [9.15, 4.012, 10.741], [2.044, 2.274, 9.773], [0.017, 8.71, 9.096], [10.261, 4.131, 11.988], [3.513, 2.834, 6.13], [3.029, 1.943, 11.032], [6.82, 3.281, 14.86], [0.571, 7.324, 5.685], [4.574, 1.642, 6.503], [4.758, 7.742, 8.524], [1.162, 2.665, 15.059], [10.482, 1.119, 10.949], [7.337, 8.876, 11.623], [2.577, 2.109, 15.842], [0.358, 5.767, 6.124], [9.94, 3.186, 9.582], [0.872, 9.285, 10.33], [5.62, 6.753, 7.586], [9.351, 6.058, 8.65], [1.986, 5.414, 10.484], [8.679, 5.273, 9.89], [4.083, 9.208, 6.109], [6.214, 8.878, 13.966], [3.077, 6.683, 13.983], [9.804, 0.37, 7.343], [9.727, 7.393, 9.471], [4.896, 7.964, 5.385], [0.142, 5.61, 7.745], [4.504, 1.344, 8.108], [0.336, 9.67, 12.855], [7.421, 0.462, 17.64], [0.369, 1.413, 8.048], [4.37, 0.25, 5.685], [7.226, 7.922, 12.958], [9.456, 5.36, 5.389], [4.315, 10.39, 14.653], [3.315, 7.041, 8.69], [4.689, 9.334, 13.475], [0.936, 10.346, 11.554], [8.207, 6.273, 7.536], [3.06, 4.377, 6.444], [7.349, 2.369, 7.132], [6.692, 7.412, 18.382], [9.939, 5.172, 23.559], [6.442, 7.979, 23.614], [7.984, 10.271, 19.429], [1.193, 9.13, 23.184], [9.941, 10.422, 23.56], [8.19, 3.88, 23.188], [8.59, 8.507, 18.764], [1.191, 7.66, 21.793], [1.189, 5.136, 21.601], [2.94, 5.172, 23.555], [4.385, 3.819, 17.485], [9.88, 0.749, 19.632], [2.941, 1.296, 22.085], [5.4, 3.728, 14.099], [8.193, 9.129, 23.188], [6.438, 2.73, 23.615], [6.44, 1.293, 22.09], [1.19, 3.88, 23.183], [8.188, 2.409, 21.802], [6.398, 1.1, 19.931], [2.942, 6.546, 22.085], [8.262, 4.699, 19.482], [4.699, 10.386, 21.602], [6.198, 9.057, 19.426], [2.942, 7.982, 23.61], [4.696, 5.136, 21.603], [4.691, 3.88, 23.185], [10.41, 2.612, 16.104], [2.946, 6.302, 19.964], [1.333, 10.235, 19.499], [8.192, 7.659, 21.799], [0.892, 8.738, 18.334], [8.206, 6.001, 17.881], [8.19, 5.133, 21.605], [10.088, 7.267, 18.006], [1.742, 4.752, 12.343], [2.994, 2.451, 18.201], [4.694, 7.66, 21.797], [9.939, 1.294, 22.088], [3.075, 3.774, 19.747], [10.065, 3.692, 19.692], [4.799, 6.625, 18.158], [1.332, 3.571, 17.971], [8.19, 10.384, 21.605], [6.393, 2.317, 18.02], [6.44, 5.17, 23.562], [1.452, 0.935, 17.879], [6.563, 6.198, 20.014], [1.468, 6.663, 13.562], [1.189, 10.385, 21.601], [10.219, 2.365, 18.052], [9.944, 7.982, 23.611], [4.577, 10.25, 19.425], [4.695, 9.13, 23.186], [1.189, 2.409, 21.794], [1.287, 4.946, 19.509], [0.547, 1.944, 13.753], [1.472, 9.168, 15.444], [9.97, 6.225, 19.885], [6.442, 6.544, 22.089], [4.692, 2.411, 21.796], [9.94, 6.545, 22.087], [6.441, 10.42, 23.564], [2.942, 10.423, 23.554], [6.327, 3.816, 19.418], [2.939, 2.732, 23.609], [8.306, 3.055, 18.087], [4.672, 5.046, 19.428], [4.06, 9.302, 17.327], [9.941, 2.732, 23.612], [3.013, 9.036, 19.727], [6.27, 2.27, 16.033], [2.709, 10.402, 16.058], [5.532, 4.726, 11.977], [3.78, 4.148, 15.36], [6.509, 6.522, 12.666], [1.351, 6.232, 17.957], [9.853, 7.224, 16.03], [3.5, 6.139, 15.441], [8.57, 7.708, 13.833], [4.64, 1.154, 17.914], [9.341, 2.276, 12.831], [8.041, 6.542, 15.561], [0.234, 8.218, 14.259], [5.991, 9.994, 16.14], [2.927, 7.591, 18.242], [2.953, 1.112, 19.933], [7.487, 4.679, 15.346], [3.619, 5.544, 12.931], [7.856, 2.364, 14.022], [7.929, 3.305, 11.493]]}, "structure_after_r2SCAN": {"cell_angstrom": [10.5, 10.5, 29.0], "elements": "Si Si Si O O O O O Si O O O O O O O O O Si O Si O O O Si O O O O O Si O Si O O Si Si O Si Si Si O O O Si O O O Si O O Si O Si Si O O O O O O O O Si O O O Si Si O Si Si Hf O O Hf Hf O Hf O O O O O O Hf O Hf O Hf Hf O O Hf Hf O O O O Hf O O Hf O O O O Hf Hf Hf O Hf O O O O O Hf O O O O O Hf O Hf Hf O Hf O O O Hf O Hf O O O O O Hf O O O O Sc Y Sc O O O O O O Sc Sc Sc Y Sc O O O O O", "tags": "10100011001001011011010010101011010110001111011001101101000110010101100012212221222112122222121212221112112111221111212111212122111122222121112111111111111111111111", "positions_angstrom": [[6.196, 9.327, 10.631], [5.356, 6.507, 6.004], [5.614, 1.44, 9.267], [4.18, 5.397, 5.843], [1.628, 4.806, 5.771], [1.114, 8.47, 7.938], [5.141, 9.831, 11.765], [1.966, 4.051, 14.519], [8.049, 5.33, 6.216], [6.78, 2.412, 8.668], [3.101, 3.132, 12.041], [6.089, 2.103, 6.152], [2.906, 4.525, 8.067], [4.745, 1.921, 10.564], [0.042, 10.028, 6.139], [4.624, 5.104, 10.066], [7.182, 7.668, 16.048], [6.75, 5.894, 5.41], [3.233, 5.499, 9.35], [6.411, 0.079, 9.649], [1.043, 8.726, 6.346], [5.547, 8.076, 9.87], [2.514, 9.02, 5.786], [9.442, 9.755, 8.472], [0.585, 2.014, 9.519], [4.476, 9.098, 7.69], [3.913, 8.018, 13.231], [7.927, 3.803, 6.724], [2.545, 0.486, 11.56], [8.487, 1.21, 6.921], [9.271, 4.048, 10.725], [2.16, 2.259, 9.746], [0.017, 8.71, 9.096], [10.341, 4.222, 11.981], [3.513, 2.834, 6.13], [3.149, 1.912, 11.001], [7.054, 2.998, 14.55], [0.571, 7.324, 5.685], [4.574, 1.642, 6.503], [4.758, 7.742, 8.524], [1.435, 2.514, 14.807], [10.566, 1.139, 10.869], [7.537, 8.766, 11.368], [2.855, 1.894, 15.464], [0.358, 5.767, 6.124], [10.143, 3.297, 9.575], [0.892, 9.267, 10.327], [5.62, 6.753, 7.586], [9.351, 6.058, 8.65], [2.079, 5.388, 10.515], [8.678, 5.256, 9.877], [4.083, 9.208, 6.109], [6.457, 8.717, 13.692], [3.25, 6.707, 13.893], [9.804, 0.37, 7.343], [9.74, 7.385, 9.482], [4.896, 7.964, 5.385], [0.142, 5.61, 7.745], [4.504, 1.344, 8.108], [0.364, 9.788, 12.819], [7.931, 0.159, 17.254], [0.369, 1.413, 8.048], [4.37, 0.25, 5.685], [7.448, 7.771, 12.671], [9.456, 5.36, 5.389], [4.63, 10.264, 14.434], [3.315, 7.041, 8.69], [4.943, 9.239, 13.236], [1.011, 10.375, 11.497], [8.207, 6.273, 7.536], [3.06, 4.377, 6.444], [7.349, 2.369, 7.132], [7.078, 7.09, 17.96], [10.317, 4.82, 23.142], [6.82, 7.627, 23.198], [8.381, 9.892, 19.048], [1.571, 8.778, 22.767], [10.319, 10.07, 23.144], [8.568, 3.528, 22.771], [8.966, 8.139, 18.403], [1.569, 7.308, 21.376], [1.567, 4.784, 21.184], [3.318, 4.821, 23.138], [4.494, 3.755, 17.059], [10.27, 0.404, 19.26], [3.319, 0.945, 21.668], [5.627, 3.538, 13.896], [8.571, 8.777, 22.771], [6.816, 2.378, 23.199], [6.818, 0.941, 21.673], [1.568, 3.528, 22.766], [8.566, 2.057, 21.385], [6.818, 0.75, 19.546], [3.32, 6.194, 21.668], [8.628, 4.408, 19.074], [5.077, 10.034, 21.186], [6.57, 8.769, 18.935], [3.32, 7.631, 23.194], [5.074, 4.785, 21.186], [5.069, 3.528, 22.768], [10.684, 2.199, 15.796], [3.298, 5.967, 19.517], [1.732, 9.86, 19.087], [8.57, 7.307, 21.382], [1.23, 8.402, 17.902], [8.574, 5.677, 17.437], [8.568, 4.781, 21.188], [10.452, 6.927, 17.59], [1.836, 4.671, 12.34], [3.365, 2.183, 17.784], [5.072, 7.309, 21.38], [10.317, 0.942, 21.671], [3.44, 3.427, 19.376], [10.414, 3.358, 19.359], [5.184, 6.358, 17.759], [1.645, 3.206, 17.622], [8.568, 10.032, 21.188], [6.882, 1.942, 17.731], [6.818, 4.818, 23.145], [1.87, 0.577, 17.48], [6.949, 5.876, 19.596], [1.684, 6.614, 13.35], [1.567, 10.034, 21.184], [10.553, 2.002, 17.751], [10.322, 7.63, 23.194], [4.905, 9.916, 18.996], [5.073, 8.778, 22.769], [1.567, 2.057, 21.377], [1.645, 4.61, 19.106], [0.857, 2.062, 13.374], [1.862, 8.888, 15.098], [10.326, 5.89, 19.475], [6.82, 6.192, 21.672], [5.07, 2.059, 21.379], [10.318, 6.193, 21.67], [6.819, 10.068, 23.147], [3.32, 10.071, 23.137], [6.656, 3.51, 18.983], [3.317, 2.38, 23.192], [8.704, 2.807, 17.708], [4.998, 4.754, 18.997], [4.422, 9.064, 16.941], [10.319, 2.38, 23.196], [3.383, 8.67, 19.252], [6.557, 2.099, 15.813], [3.007, 10.208, 15.748], [5.655, 4.593, 11.834], [3.977, 4.186, 15.058], [6.721, 6.368, 12.453], [1.672, 5.862, 17.523], [10.15, 7.011, 15.629], [3.591, 6.319, 15.429], [8.825, 7.549, 13.483], [5.032, 0.916, 17.558], [9.496, 2.171, 12.667], [8.373, 6.251, 15.122], [0.422, 8.137, 14.006], [6.344, 9.73, 15.822], [3.303, 7.222, 17.613], [3.319, 0.762, 19.533], [7.908, 4.351, 14.852], [3.829, 5.375, 13.102], [7.946, 1.899, 13.747], [8.099, 3.221, 11.431]]}, "run_times": ["melt and quench of 2 cells with the learned potential PET-MAD, 64 runs (164 atoms): 3,015 to 5,520 s each on 4 vCPUs (AMD EPYC, Intel Xeon).", "r²SCAN relaxation, 128 runs (164 atoms): 101 to 997 s each on 16 vCPUs (AMD EPYC, Intel Xeon).", "HSE06 single point, 4 runs (164 atoms): 421 to 898 s each on 16 vCPUs (AMD EPYC, Intel Xeon)."]}